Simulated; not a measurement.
{"formula": "MgCrAs2O7", "space_group": "P2_1/c", "property": "electric field gradients and quadrupole couplings", "method": {"name": "r²SCAN+U (U = 1 eV on Cr)", "program": "dft", "known_error": "In our tests on 74 crystals, none a known magnet or with a U, 83 quadrupole couplings lay typically 10% from the measured ones, but small ones can be far off, and in four salts with nearly degenerate d orbitals Fe's Mössbauer splittings were mostly 1.6 to 3 times too large."}, "notes": ["The gradients are for atoms at rest. Vzz is the tensor's principal value of largest size. A coupling is the size of eQVzz/h, for the isotope's tabulated quadrupole moment Q (Stone, IAEA, INDC(NDS)-0833, 2021). A site's number counts its element's sites in the structure's order.", "The gradients are those of the magnetic state, whose order, uneven filling of the orbitals or slight distortion can give a site a gradient or an asymmetry that the structure's symmetry forbids. Where it makes a site's atoms differ, the largest is given. An NQR line leaves out the hyperfine field of that order, which would split it.", "The remaining notes are on the crystal's structure and ground state.", "In our tests on oxides, the gap in r²SCAN with a U missed measured ones by 0.5 eV on average, and was about as often too wide as too narrow.", "r²SCAN+U can choose the wrong magnetic order, or give one to a crystal that really has none."], "caution": "The crystal's structure or ground state is in some doubt; see the notes after the results.", "structure": {"cell": {"a": 7.219, "b": 8.569, "c": 9.592, "beta": 113.96}, "sites": [["Mg", "4e", 0.2341, 0.068, 0.1113], ["Cr", "4e", 0.2879, 0.0597, 0.6547], ["As", "4e", 0.0462, 0.7297, 0.7344], ["As", "4e", 0.4647, 0.7296, 0.0334], ["O", "4e", 0.0104, 0.5891, 0.6057], ["O", "4e", 0.1429, 0.2425, 0.7057], ["O", "4e", 0.1041, 0.5992, 0.1845], ["O", "4e", 0.2417, 0.653, 0.8961], ["O", "4e", 0.3698, 0.2414, 0.5491], ["O", "4e", 0.4282, 0.6002, 0.6], ["O", "4e", 0.4858, 0.0835, 0.3393]], "relaxed_in": "r²SCAN+U (U = 1 eV on Cr)", "starting_structure": "a calculated one from the Materials Project"}, "values": {"sites": {"Mg": {"Vzz_1e21_V_per_m2": 0.93, "asymmetry": 0.23, "isotope": "25Mg", "quadrupole_coupling_size_MHz": 4.48, "highest_NQR_line_MHz": 1.33}, "Cr": {"Vzz_1e21_V_per_m2": -3.23, "asymmetry": 0.73, "isotope": "53Cr", "quadrupole_coupling_size_MHz": 11.7, "highest_NQR_line_MHz": 6.36}, "As1": {"Vzz_1e21_V_per_m2": 12.8, "asymmetry": 0.22, "Vzz_axis": "towards a neighbouring O", "isotope": "75As", "quadrupole_coupling_size_MHz": 96.3, "highest_NQR_line_MHz": 48.5}, "As2": {"Vzz_1e21_V_per_m2": 12.3, "asymmetry": 0.19, "Vzz_axis": "towards a neighbouring O", "isotope": "75As", "quadrupole_coupling_size_MHz": 92.6, "highest_NQR_line_MHz": 46.6}, "O1": {"Vzz_1e21_V_per_m2": 13.6, "asymmetry": 0.34, "isotope": "17O", "quadrupole_coupling_size_MHz": 8.41, "highest_NQR_line_MHz": 2.47}, "O2": {"Vzz_1e21_V_per_m2": 13.0, "asymmetry": 0.31, "isotope": "17O", "quadrupole_coupling_size_MHz": 8.07, "highest_NQR_line_MHz": 2.38}, "O3": {"Vzz_1e21_V_per_m2": 14.5, "asymmetry": 0.22, "isotope": "17O", "quadrupole_coupling_size_MHz": 9.0, "highest_NQR_line_MHz": 2.67}, "O4": {"Vzz_1e21_V_per_m2": 14.6, "asymmetry": 0.6, "isotope": "17O", "quadrupole_coupling_size_MHz": 9.01, "highest_NQR_line_MHz": 2.54}, "O5": {"Vzz_1e21_V_per_m2": 13.3, "asymmetry": 0.28, "isotope": "17O", "quadrupole_coupling_size_MHz": 8.23, "highest_NQR_line_MHz": 2.43}, "O6": {"Vzz_1e21_V_per_m2": 13.8, "asymmetry": 0.31, "isotope": "17O", "quadrupole_coupling_size_MHz": 8.56, "highest_NQR_line_MHz": 2.52}, "O7": {"Vzz_1e21_V_per_m2": 13.4, "asymmetry": 0.38, "isotope": "17O", "quadrupole_coupling_size_MHz": 8.32, "highest_NQR_line_MHz": 2.43}}}, "ground_state": {"method": "r²SCAN+U", "program": "dft", "energy_above_hull_meV_per_atom": 108, "magnetic_order": "antiferromagnetic", "kind_of_order_is_decided_in_this_method": false}, "notes_on_the_results": {"notes": ["By Löwdin's projections, As1's p orbital along the axis of Vzz holds 0.66 electrons, and the two across it 0.66 each on average; As2's p orbital along the axis of Vzz holds 0.66 electrons, and the two across it 0.66 each on average. These counts move charge from anions to cations, so they compare only between sites with like neighbours, and to about 0.03 electron. In our tests an imbalance of under 0.2 electron followed the gradient poorly.", "The remaining notes are on the crystal's structure and ground state.", "The crystal's relaxation moved far from the starting structure.", "The magnetic order is undecided, since the lowest states are too close to rank with confidence.", "The gap depends on the order: in r²SCAN+U and on the same k-points, another state, with a net moment of 4.0 μB per formula unit, has a gap that is 0.06 eV narrower.", "The electrons with a U may settle in several states, and this is the lowest that a search found in this cell."]}, "run_times": {"this_property": ["r²SCAN+U single point with electric field gradients (44 atoms, 72 k-points, spin-polarised): 2.9 min on 16 vCPUs (Intel Xeon).", "r²SCAN+U single point (44 atoms, 72 k-points, spin-polarised): 3.3 min on 16 vCPUs (Intel Xeon).", "Together these used 99 vCPU-minutes."]}}